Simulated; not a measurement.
{"material": "amorphous In₃₈Zn₃₆Ga₂₆ oxide", "nominal_atomic_percent": {"Ga": 11.21, "In": 16.38, "O": 56.9, "Zn": 15.52}, "how_its_cells_were_made": "The learned potential PET-MAD-S 1.6 cooled 6 melts of about 102 atoms (starting temperature 3100 to 3500 K) at 68 to 77 K/ps, with its pressure corrected to DFT's, to 45% of their starting temperature, and then to 300 K in a few ps. VASP, in r²SCAN+rVV10 without spin, then relaxed each glass's atoms and volume at 0 K. Springs kept the hot anions from pairing. So fast a quench leaves more disorder than a real glass has, and the composition may really crystallise or unmix.", "cell": "Number 3 of 6. One cell's values scatter about the glass's.", "atoms_in_the_cell": {"Ga": 11, "In": 17, "O": 58, "Zn": 16}, "structure": {"method": "A learned potential's quench, last relaxed in r²SCAN+rVV10 by our DFT code.", "cubic_cell_side_angstrom": 10.752, "positions_angstrom": {"Ga": [[8.71, 9.78, 3.91], [2.59, 0.97, 6.1], [9.62, 8.18, 9.84], [6.58, 4.63, 4.88], [8.87, 1.34, 5.79], [0.62, 7.55, 3.08], [2.02, 6.63, 5.96], [0.26, 3.63, 6.06], [4.61, 7.77, 0.55], [4.73, 8.56, 6.16], [5.76, 4.0, 8.04]], "In": [[8.81, 0.47, 10.61], [8.16, 2.33, 2.59], [1.42, 6.15, 0.31], [3.88, 6.45, 3.48], [0.62, 1.4, 3.12], [5.49, 0.96, 5.26], [3.03, 9.72, 3.31], [3.54, 3.86, 5.95], [3.06, 1.31, 0.74], [8.97, 3.38, 8.51], [9.22, 5.56, 4.27], [0.46, 9.54, 5.75], [1.9, 8.66, 8.53], [7.94, 9.75, 7.27], [5.95, 10.59, 1.79], [2.05, 3.73, 8.7], [10.17, 6.25, 7.72]], "O": [[5.71, 5.82, 8.43], [10.35, 8.91, 3.85], [5.49, 6.07, 0.57], [10.72, 5.52, 5.75], [0.16, 4.23, 8.02], [2.6, 5.26, 4.68], [1.63, 10.67, 1.89], [3.77, 2.21, 4.69], [6.09, 8.88, 0.4], [9.31, 9.31, 0.59], [7.57, 10.46, 9.15], [9.31, 2.93, 6.46], [4.14, 0.5, 2.36], [1.68, 0.18, 4.64], [0.39, 9.73, 9.57], [0.72, 7.77, 6.81], [3.44, 7.89, 9.87], [5.16, 7.13, 5.02], [7.21, 1.24, 0.92], [7.22, 0.83, 6.33], [8.34, 5.35, 8.41], [7.35, 9.42, 2.78], [5.68, 3.78, 6.2], [2.06, 7.84, 4.27], [1.86, 1.9, 9.8], [1.82, 2.69, 1.88], [0.41, 7.11, 9.43], [0.06, 4.56, 0.19], [8.82, 7.97, 8.14], [4.66, 2.92, 1.01], [8.53, 6.84, 0.08], [4.48, 0.28, 10.17], [7.59, 6.02, 5.63], [8.06, 3.85, 4.05], [6.35, 1.58, 3.43], [4.11, 3.22, 8.26], [5.33, 4.72, 3.46], [2.73, 5.51, 1.95], [9.82, 0.01, 6.73], [4.55, 9.83, 4.84], [8.01, 8.9, 5.35], [4.12, 8.17, 2.27], [1.71, 10.49, 7.32], [9.25, 0.83, 4.03], [7.73, 4.04, 1.16], [10.65, 5.86, 2.8], [4.22, 0.7, 6.92], [6.92, 3.03, 9.06], [3.27, 7.85, 7.02], [7.81, 6.65, 2.9], [9.91, 1.81, 9.46], [6.02, 8.66, 7.53], [2.66, 5.35, 7.25], [0.37, 3.2, 4.22], [9.88, 1.63, 1.53], [2.89, 5.16, 9.95], [1.8, 2.62, 6.65], [1.11, 7.9, 1.37]], "Zn": [[4.26, 1.36, 8.68], [9.3, 5.29, 1.04], [6.6, 5.34, 2.08], [7.81, 8.11, 1.4], [5.8, 9.75, 9.38], [7.06, 5.94, 9.93], [3.82, 6.39, 8.55], [0.54, 0.71, 8.58], [7.14, 6.83, 7.37], [4.68, 2.63, 2.97], [4.0, 4.67, 0.7], [0.57, 9.63, 0.76], [6.39, 2.82, 0.13], [6.9, 7.65, 4.36], [1.51, 4.35, 3.06], [0.37, 2.68, 0.36]]}}, "density": {"method": "The volume that VASP's r²SCAN+rVV10 gave after the learned potential's quench.", "known_error": "It was 4% from the measured density (root mean square) in 45 oxide glasses and dense films.", "g_per_cm3": 6.27}, "thermal_conductivity": {"method": "Calculated by the harmonic theory of Allen and Feldman, in r²SCAN+rVV10 without spin, by our plane-wave PAW DFT code. That relaxed the cell's atoms again at its volume, to 0.003 eV/Å, and found its force constants by perturbation theory, at 500 eV and Γ. They were interpolated to 4×4×4 wavevectors, with the long-ranged forces of the Born charges. A mode's diffusivity sums its couplings to the others by the heat flux, and we gave that sum's delta function a Gaussian's standard deviation of 0.97 meV, which is four spacings of the lower half of the modes. The modes have Bose–Einstein statistics, and the structure is frozen at every temperature. Anharmonicity, the long free paths of sound waves, any electrons' heat and a film's interfaces are left out.", "known_error": "It usually reads low, and it failed its check on films. For about 55 bulk oxide glasses at room temperature, it gave a median 0.8 of the measured value, and 0.65 to 1.1 for eight in ten. About a quarter of those were measured as diffusivities, which we multiplied by our own heat capacities. For 19 oxide and nitride films the median was 0.8 too, but that range was 0.5 to 1.6, and it predicted the changes between one laboratory's films no better than assuming none. In–Zn and In–Ga–Zn oxides read 0.45 to 0.75, and no oxide of Hf or Zr could be checked. Other temperatures are nearly unchecked, and the cold values can be much lower still, as Si₃N₄'s was at 100 K.", "at_300_k_w_per_m_k": 0.843, "along_x_y_and_z_at_300_k_w_per_m_k": [0.832, 0.795, 0.903], "by_temperature_w_per_m_k": {"100 K": 0.477, "150 K": 0.626, "200 K": 0.727, "250 K": 0.796, "300 K": 0.843, "400 K": 0.9, "500 K": 0.93, "600 K": 0.948}}, "dielectric_response": {"method": "Perturbation theory in r²SCAN+rVV10 by our DFT code, on a shifted 2×2×2 mesh, with the ions' part from the harmonic modes at Γ. One soft mode can dominate that part in a cell.", "known_error": "These weren't themselves checked against measurements. In 356 oxide cells both constants were a median 2% above those of a method in VASP, whose static constant erred by about 25% against measured oxides. That one was 1.6 to 1.8 times too high for five of nine films with much La or Zr, and only 0.4 to 0.6 of the four highest measured constants, those of Nb₂O₅, SrTa₂O₆, LaLuO₃ and a bismuth borate.", "electronic_dielectric_constant": 4.26, "static_dielectric_constant": 15.3, "mean_born_charges_e": {"Ga": 2.92, "In": 3.27, "O": -2.11, "Zn": 2.15}}, "run_times": ["r²SCAN+rVV10 relaxation, perturbation theory with a field and Allen–Feldman sums in our DFT code (102 atoms): 644 s on 16 vCPUs (AMD EPYC)."]}